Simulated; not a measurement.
{"formula": "LaCoGe3", "space_group": "I4mm", "property": "vacancy", "of": {"defect": "Co vacancy", "charge": 0}, "method": {"name": "r²SCAN supercell, relaxed in a fixed cell", "program": "dft", "known_error": "In 25 pure metals the vacancy's energy was 0.3 eV from the measured one on average and up to 1.1 eV off; no alloy or metallic compound was checked, and of magnetic compounds only two oxides, whose O vacancies were 0.3 and 0.9 eV too high."}, "notes": ["It is in a supercell of 50 atoms that repeats every 9.7 Å.", "In the compound the chemical potential of Co is at most its element's, and wherever it is lower, the vacancy costs less by as much."], "structure": {"cell": {"a": 4.342, "c": 9.855}, "sites": [["La", "2a", 0, 0, 0], ["Co", "2a", 0, 0, 0.3341], ["Ge", "2a", 0, 0, 0.5667], ["Ge", "4b", 0, 0.5, 0.2415]], "relaxed_in": "r²SCAN", "starting_structure": "a measured one from the Crystallography Open Database"}, "values": {"formation_energy_with_its_atom_put_in_its_element_eV": 1.55, "the_same_with_no_atom_moved_eV": 1.58, "element_as": "ferromagnetic fcc Co (space group Fm-3m, lower in r²SCAN than its usual form)", "change_of_net_moment_muB": 0.0}, "ground_state": {"method": "r²SCAN", "program": "dft", "energy_above_hull_meV_per_atom": 0, "magnetic_order": "none"}, "notes_on_the_results": {"notes": ["Relaxing moves the nearest atoms: 5 Ge by under 0.01 Å on average.", "A learned potential (PET-OMat) gave DFT its first guess, and found no other low minimum by pushing the atoms around this vacancy."]}, "run_times": {"this_property": ["The learned potential PET-OMat, relaxations of a supercell with a vacancy (49 atoms, 1 defect position): 27 s on 16 vCPUs (AMD EPYC).", "r²SCAN relaxation in a fixed cell, 2 runs (18 k-points): 71 s (49 atoms, 5 steps) and 95 s (50 atoms, 4 steps) on 16 vCPUs (Intel Xeon).", "r²SCAN single point, 5 runs: from 37 s (5 atoms, 1,500 k-points) to 8.9 min (49 atoms, 150 k-points) on 16 vCPUs (Intel Xeon), summing to 15 min.", "r²SCAN single point (5 atoms, 180 k-points): 18 s on 4 vCPUs (Intel Xeon).", "Together these used 4.9 vCPU-hours.", "Its runs, timed or not, include those on the perfect crystal, but not any shared ones behind its element's energy."]}}